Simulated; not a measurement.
{"formula": "V2Pd9Ga", "space_group": "P4/mmm", "property": "magnetic ground state among collinear orders", "method": {"name": "r²SCAN", "program": "dft", "known_error": "On metals of V to Ni other than oxides and halides in our tests, it told rightly whether a magnet has a net moment or is an antiferromagnet in 82 of 96, made strong magnets' net moments 14% too large on average, and gave moments to 13 of 22 that have no magnetic order. Its competing phases and elements may have used any of our builds. Put on one zero, their energies agreed within 0.13 meV per atom in nine of ten, but about one magnetic run in fifty ended in another state."}, "notes": ["The moments are spins alone, and a site's is that within a sphere whose radius is about 0.4 of its atom's shortest bond.", "Plain r²SCAN's moments in the antiferromagnetic metals that we tested were about right where the measured ones are large, but 1 to 2 μB too high where those are about 2 μB or less. Plain r²SCAN also gives moments, small or large, to many metals that have no magnetic order."], "caution": "Some of these results are doubtful; see the notes after them.", "structure": {"cell": {"a": 3.864, "c": 11.707}, "sites": [["V", "2g", 0, 0, 0.3291], ["Pd", "1c", 0.5, 0.5, 0], ["Pd", "2e", 0, 0.5, 0.5], ["Pd", "2h", 0.5, 0.5, 0.3344], ["Pd", "4i", 0, 0.5, 0.1694], ["Ga", "1a", 0, 0, 0]], "relaxed_in": "r²SCAN", "starting_structure": "a calculated one from the Alexandria database"}, "values": {"magnetic_order": "antiferromagnetic", "kind_of_order_is_decided_in_this_method": true, "net_moment_μB_per_formula_unit": 0.0, "site_moments_μB": {"V": [1.65, -1.65]}, "list_of_orders": [{"order": "the ground state's order (spins opposed in all of the V–V pairs at 3.86 Å, all at 4.00 Å and all at 7.71 Å)", "energy_meV_per_magnetic_atom": -45}, {"order": "spins opposed in all of the V–V pairs at 3.86 Å, all at 4.00 Å and none at 7.71 Å", "energy_meV_per_magnetic_atom": -45}, {"order": "spins opposed in all of the V–V pairs at 3.86 Å, none at 4.00 Å and all at 7.71 Å", "energy_meV_per_magnetic_atom": -32}, {"order": "spins opposed in none of the V–V pairs at 3.86 Å, all at 4.00 Å and all at 7.71 Å", "energy_meV_per_magnetic_atom": -30}, {"order": "parallel spins", "energy_meV_per_magnetic_atom": 0}]}, "ground_state": {"method": "r²SCAN", "program": "dft", "energy_above_hull_meV_per_atom": 3}, "notes_on_the_results": {"notes": ["By their coarse meshes of k-points, the list's energies can be several meV off.", "Spins are opposed in all of the V–V pairs at 3.86 Å and in all at 4.00 Å.", "This is the lowest state found from 13 collinear starts. The list's distances and energies, per V, are from rougher runs with fewer k-points, on the structure relaxed from parallel spins. With the full k-points, and relaxed only where that promised a gain, this state lies 39 meV per V below parallel spins. Relaxing this order promised next to no gain, so its structure is the one to which the parallel start relaxed. The list leaves out further states, from −25 up."]}}